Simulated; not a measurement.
{"formula": "Zr3N4", "space_group": "I-43d", "property": "point defect", "of": {"defect": "interstitial Zr"}, "method": {"name": "r²SCAN supercell at one k-point, searched from several starting structures in PBEsol, corrected for its size, and set against HSE06's band edges", "program": "VASP 6.6.1, with our DFT code for the band edges and the permittivity, and pydefect 0.10.1 for the correction", "known_error": "This sort of defect wasn't checked systematically, but donors' levels deeper than 0.1 eV were 0.4 eV from measured ones on average, and anion vacancies' 0.6 eV; formation energies were 0.5 eV off for Schottky and Frenkel pairs, nearly all in halides, and a like calculation of neutral oxygen vacancies was 0.8 eV off."}, "notes": ["The remaining notes are on the crystal's structure and ground state.", "The measured crystal that matches it was made under high pressure, and may be only metastable at normal pressure.", "A real form can lie above another if it is made at high pressure or temperature. DFT can also misrank two forms, as r²SCAN puts rutile above anatase, and hcp Co above bcc."], "caution": "Some of these results are doubtful; see the notes after them.", "values": {"host_band_gap_eV": 1.56, "stable_charges": [4, 2, 1, 0], "further_charges_may_be_stable": true, "transition_levels": [{"charges": "+4/+2", "above_valence_band_eV": 0.97, "below_conduction_band_eV": 0.59}, {"charges": "+2/+1", "above_valence_band_eV": 1.55, "below_conduction_band_eV": 0.01}, {"charges": "+1/0", "above_valence_band_eV": null, "below_conduction_band_eV": null}], "formation_energy_with_fermi_level_at_valence_band_top_eV": {"+4": 10.04, "+3": 11.15, "+2": 11.98, "+1": 13.54, "0": null}, "formation_energy_with_fermi_level_in_mid_gap_eV": 13.17, "growth_for_these_energies": {"chemical_potentials_from_elements_at_0_K_eV": {"Zr": -4.15}, "in_equilibrium_with": ["the phases into which the crystal would decompose, in its place", "solid Zr₄N₅ from OQMD"]}, "unpaired_electrons": {"+4": 0, "+2": 0, "+1": 1}, "capture_of_a_carrier": {"charge_before": 2, "captures": "hole", "zero_phonon_line_eV": 0.84, "relaxation_energy_eV": 0.34, "mean_phonon_energy_meV": null, "huang_rhys_factor": null, "classical_barrier_to_nonradiative_capture_eV": null, "emission_peak_if_radiative_eV": 0.5, "emission_width_at_300_K_eV": null}}, "structure": {"cell": {"a": 6.776}, "sites": [["Zr", "12a", 0.375, 0, 0.25], ["N", "16c", 0.0647, 0.0647, 0.0647]], "relaxed_in": "r²SCAN", "starting_structure": "a measured one from the Crystallography Open Database"}, "ground_state": {"method": "r²SCAN", "program": "our DFT code", "energy_above_hull_meV_per_atom": 61, "magnetic_order": "none"}, "notes_on_the_results": {"notes": ["Charges from +4 to −2 were calculated, in a supercell of 56 atoms whose images lie 9.6 Å apart. There, at one mean-value k-point, away from Γ, VASP relaxed a range of defect structures with PBEsol, and then, with r²SCAN, the best at each charge that the defect held. A relaxation stops, often at its first step in the second functional, once it is predicted to gain under 4 meV more in the first or 8 meV in the second, and that gain is counted. One that runs out of steps may have up to 50 meV left. The size correction (after Kumagai and Oba) uses a static permittivity of 44.", "Aligned by the mean electrostatic potential, HSE06's valence-band top lies 0.44 eV below r²SCAN's, and its conduction-band bottom 0.12 eV above r²SCAN's, whose gap is 1.01 eV with the supercell's settings. Unless it is said below, a deep level stays put while those edges move, so its depth changes by that edge's shift.", "The level (+4/+2) takes more than one electron at once (negative U), and there the charge +3 lies 0.13 eV higher. The level (+1/0) isn't given: a further electron may well be held like the one before it, but this method can't show how deeply. It isn't known whether the defect can turn negative.", "At a charge of +4, it has 4 N at 1.84 to 2.19 Å and 1 Zr at 2.25 Å, and one Zr atom has moved 1.1 Å away from it. At a charge of +2, it has 4 N at 1.99 to 2.28 Å, and one Zr atom has moved 1.1 Å away from it. At a charge of +1, with one unpaired electron and 50% of the atoms' spin on two Zr, it has 4 N at 1.99 to 2.28 Å and 1 Zr at 2.40 Å, and one Zr atom has moved 1.1 Å away from it.", "At a charge of 0 it or the atoms near it can rearrange, but the best such structure that was found misses being stable by 0.24 eV where it comes nearest: it has 4 N at 2.08 to 2.29 Å and 1 Zr at 2.22 Å, and one Zr atom has moved 0.8 Å away from it.", "By these energies the crystal can't form from N₂ at 1000 K and 1 bar (−1.03 eV for N), so, of the growths that its competing phases allow, the one that needs the least of that gas is taken, whether or not it is the best. These energies put the crystal 32 meV per atom above its competing phases of other formulas, so it is taken as level with them, which narrows the chemical potentials' range or fixes them. From its element at 0 K, whatever else that would form, it costs 4.15 eV less.", "At a charge of +2 the defect can capture a hole from the valence-band top, which frees 0.84 eV. The atoms then move, and give 0.34 eV to phonons, so the emission peaks at 0.50 eV. Of that relaxation, 0.25 eV is the correction for the cell's size, mostly for the ions' polarisation beyond it. The motion and its forces are only those within the cell. By the forces that set off that motion, the phonons' mean energy is 59 meV, and so the Huang–Rhys factor is 5.8. That makes the band 0.33 eV wide at half its height in the cold, and 0.37 eV at 300 K. The two states' parabolas cross 0.18 eV up, which is the classical barrier to capture without light. The atoms can also come to rest in another structure, as the check of that charge shows. Any error in HSE06's gap passes into these energies. This capture is at the level (+3/+2), 0.84 eV above the valence-band top and 0.73 eV below the conduction-band bottom. That isn't among the levels above, since the state at a charge of +3 misses being stable by 0.13 eV where it comes nearest. In that state, with one unpaired electron and 54% of the atoms' spin on two Zr, it has 5 N at 1.85 to 2.26 Å and 1 Zr at 2.25 Å, and one Zr atom has moved 1.1 Å away from it. One pair of parabolas doesn't describe a move with two such ends, so the phonons' energy, the Huang–Rhys factor, the width and the barrier can't be trusted. In our tests in GaN, this method's emission peaks were 0.15 to 0.9 eV too low.", "Where Zr has a partly filled d or f shell, its levels are less sure, since r²SCAN misplaces such a shell. Its structures include those of a second search, for the crystal's doping limits, which chooses its own starting structures and charges. As a check on the capture, its final charge was relaxed in r²SCAN from the initial charge's structure. It ended in another structure, 0.02 eV below the state that is counted, or 0.10 eV above it with the size correction. The values leave that gain out.", "These further numbers aren't settled. By r²SCAN's own states, at +4, +3, +2, +1, 0, −1 and −2, (+1/0) lies 0.24 eV inside the conduction band.", "These numbers aren't settled, and are only for information. With the Fermi level at the valence-band top, the formation energy came out at 15.10 eV or less at a charge of 0. A bound isn't a run's energy, but that of the next charge with a weakly bound carrier added.", "With the Fermi level at the valence-band top, the formation energy is 17.25 eV at a charge of −1 and 19.49 eV at −2. By these runs those charges are never stable, and in a larger cell the defect may not keep them.", "The size correction reaches 2.3 eV, so the energy at a charge of +4 and +3 is less sure. Each charge's spin was chosen in PBEsol, at a k-point that splits degenerate levels, so a higher one may be the true one. Only the nearest neighbours are listed, so longer bonds may be left out.", "The remaining notes are on the crystal's structure and ground state.", "The crystal lies 61 meV per atom above another structure of this formula, one from the Materials Project in space group Pnma.", "At its size, the gap in r²SCAN is typically 20 to 40% too narrow, by our tests, and can be under half the real one."]}, "run_times": {"this_property": ["Our DFT code, r²SCAN single point (14 atoms, 4×4×4 k-mesh): 8 s on 4 vCPUs (AMD EPYC).", "Our DFT code, HSE06 single point with band energies (14 atoms, 5×5×5 k-mesh, bands at 1 k-point): 42 s on 16 vCPUs (AMD EPYC).", "Our DFT code, r²SCAN single point with band energies (14 atoms, 5×5×5 k-mesh, bands at 4 k-points): 7 s on 4 vCPUs (AMD EPYC).", "Our DFT code, r²SCAN DFPT Γ-point phonons, permittivity and Born charges with their ground state (14 atoms, 6×6×6 k-mesh, further k-points of its own for the field's response): 42 s on 16 vCPUs (AMD EPYC).", "pydefect, finite-size charge corrections, 24 runs: 2 to 4 s each on 4 vCPUs, summing to 54 s.", "Its runs, timed or not, include those on the perfect crystal, and any on an element, but not those behind its hull of competing phases."]}}